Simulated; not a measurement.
{"material": "amorphous SiO₂/largely crystalline HfO₂ with an oxide layer of 50% Dy and 50% Ta", "family": "dipole layers between amorphous silica and largely crystalline hafnia", "design": {"dopant": "Ta", "codopant": "Dy", "share": 50}, "added_cations_1e14_per_cm2": {"Dy": 3.63, "Ta": 3.63}, "method": "Learned potentials made this structure. NEP89 quenched the two films, and PET-MAD relaxed them, and then, with every mass set to 25 u, melted the middle of the stack at 5000 K, held it at 3200 K for 4.5 ps, cooled it to 1400 K in 9 ps and then to 100 K, and relaxed it. r²SCAN in our DFT code at 500 eV (PAW, Γ point, dipole correction) then relaxed it for up to 12 steps, towards 0.12 eV/Å. Atoms tagged 0 stayed where the potentials put them, and those tagged 2 moved as one body. The undoped stacks' and crystalline oxides' values were calculated beforehand in our DFT code, with the same PAW files. A threshold shift is the vacuum step of a blank, which is the same stack with a layer of HfO₂, less this stack's. The learned potential is poor for open 4f shells, so it melted Y in place of Dy, and only the DFT relaxation tells the two apart. There Dy is trivalent, with its 4f electrons held in the core, so their levels are left out of the gap.", "check_against_measurements": "This method missed its check: for six elements, differences between mean shifts were 0.32 V off, where 0.25 was allowed and predicting no change gives 0.44. That supports a large change's direction, and not its size. The other quantities are unchecked. Measured with Dy alone, in other stacks: about −0.25 V from a 1 nm cap, of which an unknown share reached the interface (Van Elshocht et al., Journal of Vacuum Science and Technology B 27, 209, 2009).", "limits": "There is no silicon channel, gate metal or fixed charge, and the layer was put at the interface by hand. The potentials have no explicit long-range electrostatics. PET-MAD's energies favour large dipoles more than r²SCAN's do, so it probably exaggerates differences between layers. The slab's free faces can set its gap. The melt's height is fixed by an assumed volume for each oxide, which the added thickness mostly repeats.", "note": "This is one small glass. Its step scatters from glass to glass by 0.6 to 1.2 V, depending on the layer, so only the mean of many is a prediction. A state's shares are as our DFT code divides it among the atoms, and another division would give other shares.", "caution": "Some of these results are doubtful; see the notes after them.", "zero_of_the_shifts": "The blank only adds HfO₂ to HfO₂, which should shift nothing, yet its vacuum step lies 0.26 ± 0.05 V from that of the stack with no layer, for an unknown cause. So the zero of these shifts is unsure by about that much, and those from the blank were mostly more negative than the measured ones. This layer's mean shift is negative from the blank and positive from the stack with no layer, so the calculation doesn't show which way it moves a threshold.", "threshold_shift_of_all_cells_V": {"mean": -0.116, "standard_error": 0.074, "cells": 128, "mean_from_the_stack_with_no_layer": 0.149}, "r2SCAN": {"vacuum_step_hafnia_less_silica_eV": -1.511, "slab_gap_eV": 3.946, "highest_filled_state_shares": {"Si": 0.0, "O": 0.95, "Hf": 0.02, "Dy": 0.01, "Ta": 0.02}, "lowest_empty_state_shares": {"Si": 0.0, "O": 0.38, "Hf": 0.09, "Dy": 0.03, "Ta": 0.51}, "threshold_shift_V": -0.017, "largest_force_left_eV_per_angstrom": 0.179, "dopants": {"Dy": {"effective_coordination_number": 5.29, "oxygen_bond_angstrom": 2.249, "share_of_its_oxygens_on_Si": 0.32, "share_of_its_oxygens_on_Hf": 0.63}, "Ta": {"effective_coordination_number": 5.56, "oxygen_bond_angstrom": 1.97, "share_of_its_oxygens_on_Si": 0.16, "share_of_its_oxygens_on_Hf": 0.63}}, "Si_O_Si_bridges": 43, "oxygens_on_one_Si": 10, "O_O_bonds": 0}, "structure_from_the_learned_potentials": {"cell_angstrom": [10.5, 10.5, 30.0], "elements": "Si O O O O O O O O O Si O Si O O Si Si Si O O O O Si O O O O O Si O O Si O O O Si Si O O O O O O O O Si O Si O O Si Si Si O Si Si Si Si O O Si O O Si O O O Si O O Si O O O Hf Hf Hf O O Hf Hf O O O O Hf O O O Hf O O Hf O O O Hf O O Hf Hf Hf O Hf O O O O Hf O Hf O O O Hf Hf O O O O Hf O Hf O Hf O O O O Hf O O O O O O O Hf O O O O Hf Hf Dy O O O O O O O Ta O O O O Ta O Ta O Dy O O Dy O Ta Dy", "tags": "101111111000101100001001001001001111110001001000101111111000110011000111211211111111222211121212121221211221222221112122212122121222112111211222111111111111111111111111", "positions_angstrom": [[6.191, 4.566, 12.171], [1.604, 3.578, 8.905], [9.137, 1.481, 10.051], [0.821, 2.591, 11.069], [7.777, 4.808, 11.867], [8.103, 9.648, 10.077], [7.926, 8.066, 15.039], [5.387, 4.94, 10.821], [5.622, 9.268, 10.842], [5.848, 6.997, 9.268], [1.526, 3.075, 7.372], [8.261, 9.441, 5.641], [10.41, 1.234, 11.071], [1.726, 1.472, 7.307], [9.773, 6.461, 12.309], [0.292, 7.28, 13.282], [8.939, 3.014, 6.287], [4.393, 4.19, 7.314], [9.164, 0.213, 7.764], [5.529, 4.785, 6.256], [4.576, 1.128, 10.822], [5.599, 0.946, 6.47], [9.341, 0.075, 6.146], [10.144, 8.793, 13.612], [7.541, 5.536, 7.825], [2.897, 3.779, 6.709], [1.754, 5.162, 10.988], [0.413, 10.182, 5.885], [8.28, 0.438, 9.085], [1.744, 7.312, 12.526], [4.138, 5.215, 8.547], [7.196, 8.347, 6.273], [9.879, 4.657, 10.269], [7.696, 8.969, 12.637], [0.587, 10.388, 10.442], [8.546, 9.113, 14.009], [1.54, 9.302, 9.741], [5.824, 3.01, 12.392], [1.435, 9.415, 8.125], [3.192, 10.084, 6.236], [8.231, 4.339, 5.584], [8.693, 0.054, 14.824], [5.116, 2.912, 8.01], [6.744, 0.899, 8.799], [8.331, 6.724, 10.072], [7.1, 5.345, 6.266], [7.702, 2.66, 7.311], [7.386, 6.855, 8.769], [2.993, 9.566, 10.405], [7.171, 6.848, 5.586], [0.864, 3.997, 10.286], [4.728, 5.993, 9.826], [2.87, 9.155, 15.917], [8.798, 0.558, 18.585], [4.459, 10.158, 10.102], [8.94, 5.662, 11.144], [7.099, 9.747, 11.351], [1.708, 10.411, 6.868], [7.702, 8.119, 7.803], [9.097, 1.572, 5.495], [5.51, 1.462, 12.144], [1.15, 2.378, 16.533], [4.488, 10.1, 8.465], [6.295, 1.896, 7.608], [10.261, 1.001, 12.663], [2.502, 10.433, 14.951], [5.653, 8.899, 6.291], [4.717, 10.113, 6.856], [10.487, 3.394, 6.798], [1.186, 7.732, 10.052], [2.064, 6.757, 11.022], [3.621, 6.861, 10.621], [4.581, 5.908, 24.504], [3.454, 2.494, 20.641], [4.607, 5.958, 18.668], [6.02, 9.411, 22.978], [7.502, 4.15, 20.373], [1.507, 8.725, 16.722], [5.073, 5.233, 16.762], [7.644, 0.701, 20.323], [2.294, 7.516, 20.376], [3.938, 8.106, 19.436], [6.645, 9.375, 17.065], [6.205, 2.36, 20.858], [2.139, 5.91, 24.453], [0.769, 2.41, 22.972], [9.832, 9.41, 24.504], [4.905, 0.661, 22.686], [3.36, 3.965, 18.538], [4.805, 2.294, 19.21], [8.682, 4.479, 18.652], [10.154, 7.66, 22.69], [7.843, 0.588, 16.718], [4.906, 7.659, 22.691], [2.309, 5.04, 15.831], [10.155, 4.161, 22.688], [10.147, 9.419, 18.909], [2.139, 2.41, 24.446], [6.956, 0.781, 11.84], [8.686, 4.158, 24.081], [6.023, 2.41, 22.983], [4.47, 1.116, 15.406], [9.832, 5.909, 24.504], [5.182, 9.475, 18.637], [2.811, 6.526, 17.856], [4.905, 4.158, 22.69], [2.181, 0.657, 22.491], [0.766, 4.308, 18.926], [0.77, 5.91, 22.978], [2.139, 9.413, 24.451], [3.433, 4.157, 24.078], [7.39, 2.412, 24.46], [7.433, 4.155, 22.497], [9.275, 9.155, 17.057], [2.237, 4.123, 20.364], [7.452, 7.59, 20.365], [7.433, 0.665, 22.497], [0.969, 2.419, 20.822], [7.432, 7.659, 22.496], [4.58, 9.409, 24.502], [3.433, 0.658, 24.076], [10.434, 6.102, 17.273], [6.02, 5.908, 22.98], [6.304, 0.866, 18.708], [3.434, 7.658, 24.08], [7.39, 9.413, 24.451], [0.884, 0.54, 18.834], [2.183, 4.161, 22.492], [1.372, 9.395, 20.835], [8.684, 7.659, 24.08], [9.834, 2.408, 24.501], [10.154, 0.659, 22.686], [0.654, 7.606, 19.178], [6.034, 4.026, 18.877], [4.581, 2.407, 24.505], [3.9, 0.324, 19.491], [3.252, 7.698, 15.28], [2.157, 0.764, 20.396], [7.39, 5.911, 24.453], [6.221, 7.433, 18.512], [8.815, 5.89, 20.708], [2.182, 7.659, 22.496], [0.77, 9.41, 22.976], [8.686, 0.659, 24.081], [7.153, 4.046, 16.913], [0.575, 6.704, 14.743], [6.294, 1.645, 15.969], [6.254, 5.947, 20.79], [4.127, 9.794, 16.744], [0.957, 5.85, 20.852], [3.484, 5.758, 20.417], [3.947, 1.927, 17.319], [10.099, 5.857, 19.249], [8.722, 7.395, 18.734], [8.677, 2.454, 20.353], [3.616, 2.936, 15.06], [6.27, 9.364, 20.593], [7.812, 7.786, 16.973], [8.845, 9.386, 20.462], [1.461, 6.736, 16.488], [5.704, 5.385, 13.449], [4.244, 5.77, 14.893], [8.717, 2.408, 16.746], [7.685, 6.017, 16.492], [0.387, 0.612, 14.577], [4.871, 0.836, 13.488], [2.709, 3.334, 16.698], [10.07, 2.453, 18.529]]}, "structure_after_r2SCAN": {"cell_angstrom": [10.5, 10.5, 30.0], "elements": "Si O O O O O O O O O Si O Si O O Si Si Si O O O O Si O O O O O Si O O Si O O O Si Si O O O O O O O O Si O Si O O Si Si Si O Si Si Si Si O O Si O O Si O O O Si O O Si O O O Hf Hf Hf O O Hf Hf O O O O Hf O O O Hf O O Hf O O O Hf O O Hf Hf Hf O Hf O O O O Hf O Hf O O O Hf Hf O O O O Hf O Hf O Hf O O O O Hf O O O O O O O Hf O O O O Hf Hf Dy O O O O O O O Ta O O O O Ta O Ta O Dy O O Dy O Ta Dy", "tags": "101111111000101100001001001001001111110001001000101111111000110011000111211211111111222211121212121221211221222221112122212122121222112111211222111111111111111111111111", "positions_angstrom": [[6.122, 4.427, 12.129], [1.604, 3.578, 8.905], [9.106, 1.452, 10.074], [0.804, 2.487, 11.068], [7.71, 4.702, 11.863], [8.068, 9.603, 10.01], [7.849, 7.266, 14.555], [5.402, 4.822, 10.739], [5.535, 9.186, 10.762], [5.848, 6.997, 9.268], [1.526, 3.075, 7.372], [8.261, 9.441, 5.641], [10.359, 1.148, 11.098], [1.726, 1.472, 7.307], [9.781, 6.219, 12.214], [0.246, 7.029, 13.212], [8.939, 3.014, 6.287], [4.393, 4.19, 7.314], [9.164, 0.213, 7.764], [5.529, 4.785, 6.256], [4.6, 1.108, 10.705], [5.599, 0.946, 6.47], [9.341, 0.075, 6.146], [10.007, 8.502, 13.47], [7.541, 5.536, 7.825], [2.897, 3.779, 6.709], [1.688, 5.082, 10.98], [0.413, 10.182, 5.885], [8.28, 0.438, 9.085], [1.711, 7.173, 12.515], [4.138, 5.215, 8.547], [7.196, 8.347, 6.273], [9.808, 4.484, 10.206], [7.56, 8.563, 12.363], [0.516, 10.3, 10.449], [8.356, 8.538, 13.753], [1.502, 9.252, 9.737], [5.852, 2.844, 12.371], [1.435, 9.415, 8.125], [3.192, 10.084, 6.236], [8.231, 4.339, 5.584], [8.274, -0.599, 14.656], [5.116, 2.912, 8.01], [6.744, 0.899, 8.799], [8.325, 6.632, 10.058], [7.1, 5.345, 6.266], [7.702, 2.66, 7.311], [7.386, 6.855, 8.769], [2.943, 9.549, 10.402], [7.171, 6.848, 5.586], [0.822, 3.896, 10.282], [4.751, 5.955, 9.825], [2.626, 8.496, 15.699], [8.409, -0.391, 18.109], [4.404, 10.123, 10.069], [8.878, 5.495, 11.082], [7.027, 9.588, 11.248], [1.708, 10.411, 6.868], [7.702, 8.119, 7.803], [9.097, 1.572, 5.495], [5.477, 1.32, 12.07], [0.633, 1.662, 16.14], [4.488, 10.1, 8.465], [6.295, 1.896, 7.608], [10.118, 0.874, 12.662], [2.178, 9.768, 14.727], [5.653, 8.899, 6.291], [4.717, 10.113, 6.856], [10.487, 3.394, 6.798], [1.198, 7.666, 10.029], [2.05, 6.667, 10.999], [3.617, 6.766, 10.644], [4.073, 4.979, 24.02], [3.0, 1.593, 20.19], [4.327, 5.074, 18.456], [5.512, 8.482, 22.494], [7.085, 3.217, 19.925], [1.402, 8.147, 16.712], [4.662, 4.484, 16.5], [7.235, -0.245, 19.879], [1.913, 6.587, 19.835], [3.61, 7.318, 19.203], [6.478, 8.453, 16.669], [5.745, 1.43, 20.393], [1.631, 4.981, 23.969], [0.262, 1.481, 22.488], [9.324, 8.481, 24.02], [4.397, -0.268, 22.202], [3.048, 3.194, 18.23], [4.36, 1.408, 18.759], [8.293, 3.547, 18.211], [9.646, 6.731, 22.206], [7.239, -0.069, 16.398], [4.398, 6.73, 22.207], [1.82, 4.466, 15.726], [9.647, 3.232, 22.204], [9.841, 8.571, 18.504], [1.631, 1.482, 23.962], [6.907, 0.559, 11.905], [8.178, 3.23, 23.597], [5.515, 1.481, 22.498], [3.93, 0.573, 15.083], [9.324, 4.981, 24.02], [4.84, 8.572, 18.233], [2.431, 5.731, 17.793], [4.397, 3.23, 22.206], [1.673, -0.271, 22.006], [0.46, 3.412, 18.346], [0.263, 4.982, 22.494], [1.632, 8.485, 23.967], [2.925, 3.229, 23.594], [6.882, 1.484, 23.976], [6.925, 3.227, 22.013], [9.267, 8.044, 16.638], [1.802, 3.25, 19.924], [7.045, 6.692, 19.9], [6.925, -0.264, 22.013], [0.511, 1.529, 20.339], [6.924, 6.731, 22.012], [4.072, 8.48, 24.018], [2.925, -0.271, 23.592], [9.928, 5.208, 16.794], [5.512, 4.98, 22.496], [5.915, -0.026, 18.24], [2.926, 6.729, 23.595], [6.882, 8.484, 23.967], [0.493, -0.259, 18.375], [1.675, 3.233, 22.008], [0.865, 8.47, 20.274], [8.177, 6.73, 23.596], [9.326, 1.48, 24.017], [9.646, -0.27, 22.202], [0.304, 6.668, 18.514], [5.665, 3.1, 18.431], [4.073, 1.478, 24.02], [3.519, -0.552, 19.046], [2.985, 7.005, 15.176], [1.753, -0.131, 19.923], [6.882, 4.982, 23.969], [5.812, 6.59, 18.169], [8.333, 4.958, 20.255], [1.675, 6.731, 22.012], [0.262, 8.481, 22.492], [8.178, -0.27, 23.596], [6.73, 3.254, 16.457], [0.4, 6.4, 14.658], [5.746, 1.113, 15.794], [5.752, 5.013, 20.277], [3.982, 9.147, 16.346], [0.444, 4.951, 20.328], [3.04, 4.874, 20.163], [3.262, 1.153, 16.979], [9.634, 4.921, 18.742], [8.33, 6.459, 18.333], [8.233, 1.523, 19.905], [3.114, 2.443, 14.839], [5.874, 8.514, 20.164], [7.658, 6.939, 16.455], [8.428, 8.465, 20.011], [1.026, 6.167, 16.485], [5.455, 5.158, 13.373], [3.8, 5.066, 14.68], [8.307, 1.593, 16.368], [7.278, 5.211, 15.998], [-0.004, 0.129, 14.544], [4.653, 0.621, 13.265], [2.134, 2.718, 16.466], [9.663, 1.564, 18.133]]}, "notes_on_the_results": {"known_limit": "Where our DFT code holds a lanthanide's 4f shell in the core, it uses pslibrary's PAW files with an added f projector. That projector was set by agreement with VASP, so a repeat in VASP isn't wholly independent. "}, "run_times": ["melt and quench of 2 cells with the learned potential PET-MAD, 64 runs (168 atoms): 2,017 to 6,355 s each on 4 vCPUs (AMD EPYC, Intel Xeon).", "r²SCAN relaxation in our DFT code, 128 runs (168 atoms): 111 to 1,017 s each on 16 vCPUs (AMD EPYC, Intel Xeon).", "HSE06 single point in our DFT code, 4 runs (168 atoms): 610 to 1,222 s each on 16 vCPUs (AMD EPYC, Intel Xeon)."]}